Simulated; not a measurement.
{"formula": "Hf7TiO16", "space_group": "P1", "property": "surface energy and band edges", "of": {"face": "(1 0 -1)", "terminations": ["O, with O at 0.32 Å and O at 0.46 Å beneath it as cut", "2 O, with O at 0.36 Å beneath it as cut"]}, "method": {"name": "r²SCAN on a slab", "program": "dft"}, "notes": ["The cut breaks 13.4 Hf–O (2.01 to 2.31 Å) and 2.2 Ti–O (2.24 Å) bonds per nm², for the two new faces together.", "The slab's two sides differ, so its energy and stress are their means, and any pair of numbers is in the order of the terminations.", "The slab is bare and stoichiometric. A learned potential (PET-OMat) chose its cut.", "The values leave out spin–orbit coupling.", "The remaining notes are on the crystal's structure and ground state.", "In a wide-gap oxide of Ti, V, Nb, Ta, Mo or W, the gap in r²SCAN is typically 0 to 15% below the measured edge of absorption, by our tests."], "caution": "Some of these results are doubtful; see the notes after them.", "structure": {"cell": {"a": 7.06, "b": 7.124, "c": 7.235, "alpha": 118.87, "beta": 119.17, "gamma": 90.49}, "sites": [["Hf", "1a", 0, 0, 0], ["Hf", "1a", 0.0075, 0.5163, 0.0634], ["Hf", "1a", 0.0269, 0.5351, 0.5632], ["Hf", "1a", 0.4781, 0.4805, 0.4979], ["Hf", "1a", 0.4913, 0.5043, 0.9958], ["Hf", "1a", 0.5164, 0.0303, 0.5565], ["Hf", "1a", 0.9709, 0.9864, 0.4948], ["Ti", "1a", 0.5167, 0.0335, 0.071], ["O", "1a", 0.0901, 0.3517, 0.2545], ["O", "1a", 0.1578, 0.5201, 0.8902], ["O", "1a", 0.1704, 0.915, 0.8098], ["O", "1a", 0.2937, 0.1664, 0.6597], ["O", "1a", 0.3516, 0.706, 0.3921], ["O", "1a", 0.3646, 0.1249, 0.3001], ["O", "1a", 0.3793, 0.6273, 0.7487], ["O", "1a", 0.4819, 0.3355, 0.1593], ["O", "1a", 0.5891, 0.8594, 0.2433], ["O", "1a", 0.6491, 0.0246, 0.9026], ["O", "1a", 0.6568, 0.4096, 0.7998], ["O", "1a", 0.8001, 0.6686, 0.6678], ["O", "1a", 0.8363, 0.2129, 0.3938], ["O", "1a", 0.8638, 0.6293, 0.3029], ["O", "1a", 0.8755, 0.1294, 0.7555], ["O", "1a", 0.9851, 0.8443, 0.1669]], "relaxed_in": "r²SCAN", "starting_structure": "an ordered model of a disordered alloy, made by putting other elements into a structure from the Materials Project or the Crystallography Open Database and relaxing it with the learned potential PET-OMat", "slab": {"atoms": 72, "thickness_A": 17.6, "surface_cell": {"a": 7.12, "b": 7.24, "gamma": 119.4}}}, "values": {"mean_surface_energy_J_per_m2": null, "ionisation_energy_eV": null, "electron_affinity_eV": null}, "ground_state": {"method": "r²SCAN", "program": "dft", "energy_above_hull_meV_per_atom": 38, "magnetic_order": "none"}, "notes_on_the_results": {"notes": ["As cut, the slab has an electric field inside, from a polar cut or from charge that passes between its sides, and it wasn't relaxed. Another termination of this face needn't have one. Such a field tilts a slab's levels, and makes its energy depend on its thickness. So its figures are unreliable, and none is given as a value."], "on_the_method": {"known_error": "None applies, since it gives no value."}}, "run_times": {"this_property": ["The learned potential PET-OMat, first guess at the structure, which DFT may not use (24 atoms): 14 s on 4 vCPUs (AMD EPYC).", "The learned potential PET-OMat, screening and relaxations of candidate slabs, 5 runs (at most 128 atoms): from 2.8 min to 6.6 min (both of those: 1 face) on 16 vCPUs, summing to 25 min.", "r²SCAN single point, 33 runs: from 23 s (96 atoms, 2 k-points, cell with vacuum) to 21 min (144 atoms, 40 k-points, cell with vacuum) on 16 vCPUs, summing to 2.6 h.", "r²SCAN single point, 7 runs: from 28 s (24 atoms, 45 k-points) to 4.4 min (96 atoms, 6 k-points, cell with vacuum) on 4 vCPUs, summing to 8.7 min.", "r²SCAN relaxation in a fixed cell (96 atoms, 6 k-points, cell with vacuum, 7 steps): 7 s on one H100 GPU.", "r²SCAN relaxation in a fixed cell (144 atoms, 6 k-points, cell with vacuum, 8 steps): 6.7 min on 16 vCPUs (Intel Xeon).", "r²SCAN single point with band energies (144 atoms, 6 k-points, bands at 17 k-points, cell with vacuum): 5.6 min on 16 vCPUs (AMD EPYC).", "r²SCAN single point with band energies (24 atoms, 3×3×3 k-mesh, bands at 1 k-point): 28 s on 4 vCPUs (AMD EPYC).", "HSE06 single point with band energies (24 atoms, 3×3×3 k-mesh, bands at 2 k-points): 59 s on 16 vCPUs (AMD EPYC).", "HSE06 single point (96 atoms, 2 k-points, cell with vacuum): 62 min on 16 vCPUs (AMD EPYC).", "Together these used 68 vCPU-hours and 7 s of an H100.", "These runs were for 12 cuts of its faces together."]}}